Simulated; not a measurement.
{"formula": "Sr5Mn5O13", "space_group": "P4/m", "property": "altermagnetism and spin splitting", "method": {"name": "r²SCAN+U (U = 1.7 eV on Mn)", "program": "dft", "known_error": "Its classing of a given order agreed with a second analysis for all 137 antiferromagnets in our tests, so it is as sure as the calculated order and structure."}, "notes": ["These values belong to the calculated collinear order, which may well not be the real one, and another order would have others.", "The remaining notes are on the crystal's structure and ground state.", "In our tests on oxides, the gap in r²SCAN with a U missed measured ones by 0.5 eV on average, and was about as often too wide as too narrow.", "r²SCAN+U can choose the wrong magnetic order, or give one to a crystal that really has none."], "structure": {"cell": {"a": 8.622, "c": 3.812}, "sites": [["Sr", "1a", 0, 0, 0], ["Sr", "4j", 0.2177, 0.3846, 0], ["Mn", "1d", 0.5, 0.5, 0.5], ["Mn", "4k", 0.0985, 0.6942, 0.5], ["O", "1c", 0.5, 0.5, 0], ["O", "4j", 0.0877, 0.6677, 0], ["O", "4k", 0.0981, 0.2136, 0.5], ["O", "4k", 0.2901, 0.5728, 0.5]], "relaxed_in": "r²SCAN+U (U = 1.7 eV on Mn)", "starting_structure": "a measured one from the Crystallography Open Database"}, "values": {"is_altermagnet": false, "largest_spin_moment_within_a_sphere_μB": 3.2}, "ground_state": {"method": "r²SCAN+U", "program": "dft", "energy_above_hull_meV_per_atom": 4, "magnetic_order": "antiferromagnetic"}, "notes_on_the_results": {"notes": ["In the calculated order, spins are opposed in all of the Mn2–Mn2 pairs at 3.76 Å and in all of the Mn1–Mn1 pairs at 3.81 Å. An element's sites are numbered as they come in the structure. The real crystal's pattern can be another.", "It isn't an altermagnet, since a translation takes one spin's atoms to the other's, which makes the two spins' bands the same at every k-point. None of the orders that were searched is one."]}}